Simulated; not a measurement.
{"formula": "CsLiMoO4", "space_group": "F-43m", "property": "Pockels effect", "method": {"name": "r²SCAN perturbation theory for χ⁽²⁾, the Raman tensors, the Born charges and the vibrations at Γ, in a clamped cell at 0 K and at low optical frequency", "program": "The DFT code, with our own scripts for combining those by Veithen, Gonze and Ghosez's formula", "known_error": "In our tests of χ⁽²⁾, from which the electrons' part follows, on 17 crystals with gaps over 1.5 eV in r²SCAN, a main entry was typically 15% from the one measured with infrared light and at worst 3 times it, in NaNO₂, and small entries were far rougher."}, "notes": ["The electrons' response keeps r²SCAN's own gap, which is about 5.0 eV on its k-mesh, though a mesh can miss the band edges. The electrons' part of r doesn't rest on the vibrations, and is given for its own best directions.", "The remaining notes are on the crystal's structure and ground state.", "A real form can lie above another if it is made at high pressure or temperature. DFT can also misrank two forms, as r²SCAN puts rutile above anatase, and hcp Co above bcc.", "In a wide-gap oxide of Ti, V, Nb, Ta, Mo or W, the gap in r²SCAN is typically 0 to 15% below the measured edge of absorption, by our tests."], "caution": "Some of these results are doubtful; see the notes after them.", "structure": {"cell": {"a": 8.415}, "sites": [["Cs", "4a", 0, 0, 0], ["Li", "4c", 0.25, 0.25, 0.25], ["Mo", "4b", 0.5, 0.5, 0.5], ["O", "16e", 0.379, 0.379, 0.379]], "relaxed_in": "r²SCAN", "starting_structure": "a calculated one from the Materials Project"}, "values": {"largest_r_pm_per_V": null, "largest_n3r_pm_per_V": null, "largest_n3r_over_the_permittivity_along_the_field_pm_per_V": null, "largest_electrons_part_pm_per_V": 1.03, "refractive_index": 1.57}, "ground_state": {"method": "r²SCAN", "program": "dft", "energy_above_hull_meV_per_atom": 7, "magnetic_order": "none"}, "notes_on_the_results": {"notes": ["No r is given. A vibration at Γ is imaginary, at 72i cm⁻¹, so in r²SCAN the crystal would distort, unless zero-point motion or heat holds it. The ions' response is given only at a minimum. That vibration's kinetic energy is 100% O. Moving the atoms along the vibration at 72i cm⁻¹ would lower the space group to I-4, R3 or Cm, or further, depending on how its components are combined.", "The remaining notes are on the crystal's structure and ground state.", "The crystal lies 7 meV per atom above another structure of this formula, one from OQMD in space group Cc."]}, "run_times": {"this_property": ["r²SCAN DFPT Raman tensors and χ⁽²⁾ with their ground state (7 atoms, 3×3×3 k-mesh, further k-points of its own for the field's response): 16 s on 16 vCPUs (Intel Xeon).", "r²SCAN DFPT Γ-point phonons, permittivity and Born charges with their ground state (7 atoms, 4×4×4 k-mesh, further k-points of its own for the field's response): 27 s on 4 vCPUs (AMD EPYC).", "Together these used 6.1 vCPU-minutes."]}}